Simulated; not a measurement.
{"formula": "RuRh2PtGa4", "space_group": "R-3m", "property": "relaxed structure and formation energy", "method": {"name": "r²SCAN", "program": "dft", "known_error": "On alloys and other crystals with few anions or none in our tests, it missed measured formation enthalpies by 0.05 eV per atom and volumes by 1.5% on average. Its competing phases and elements may have used any of our builds. Put on one zero, their energies agreed within 0.13 meV per atom in nine of ten, but about one magnetic run in fifty ended in another state."}, "notes": ["A learned potential took the relaxation's first steps, and DFT finished it. No distortion of lower symmetry was looked for, except any that an order of spins or orbitals brings, so the crystal may be unstable against one.", "The values with spin–orbit coupling rest on a further run, with no atom moved. All the others leave it out.", "The hull is built from a list of measured and predicted phases of these elements, in the same method. Most of those were relaxed by a learned potential and then loosely by DFT, which in a few left the potential's cell as it was.", "In our tests the cohesive energies of 22 transition metals missed by 0.4 eV per atom on average, and a compound carries its elements' errors in proportion.", "The states at the Fermi level are averaged over about 0.1 eV.", "A label such as Ga1 counts that element's sites, in the structure's order.", "The formation energy is relative to hcp Ru, fcc Rh, fcc Pt and α-Ga.", "Our list of phases has no other structure of this formula, so none was compared."], "values": {"formation_energy_eV_per_atom": -0.599, "energy_above_hull_meV_per_atom": 60, "cohesive_energy_eV_per_atom": 4.88, "band_gap_eV": 0.0, "states_at_fermi_level_per_eV_per_atom": 0.38, "unenhanced_sommerfeld_coefficient_mJ_per_K2_per_mol_of_atoms": 0.9, "density_g_per_cm3": 11.75, "volume_Å3_per_atom": 13.79, "magnetic_order": "none", "formation_energy_with_spin_orbit_eV_per_atom": -0.589, "band_gap_with_spin_orbit_eV": 0.0, "states_at_fermi_level_with_spin_orbit_per_eV_per_atom": 0.38, "dimensions_of_bonding": 3, "is_polar": false, "nearest_neighbours_Å": {"Ru–Ga": 2.55, "Rh–Ga": 2.57, "Pt–Ga": 2.64}, "neighbours": {"Ru": "8 Ga (2 at 2.55 and 6 at 2.59 Å) and 6 Rh at 3.06 Å", "Rh": "8 Ga at 2.57 to 2.66 Å, 3 Pt at 2.99 Å and 3 Ru at 3.06 Å", "Pt": "8 Ga (6 at 2.64 and 2 at 2.69 Å) and 6 Rh at 2.99 Å", "Ga1": "1 Ru at 2.55 Å, 4 Rh (3 at 2.57 and 1 at 2.64 Å), 3 Pt at 2.64 Å and 6 Ga (3 at 3.02 and 3 at 3.11 Å)", "Ga2": "3 Ru at 2.59 Å, 4 Rh (1 at 2.61 and 3 at 2.66 Å), 1 Pt at 2.69 Å and 6 Ga (3 at 2.95 and 3 at 3.02 Å)"}, "lowest_mixture_of_other_formulas": [{"formula": "RuRh2Ga3", "space_group": "P-3m1", "share_of_atoms": 0.75, "formation_energy_eV_per_atom": -0.643, "structure_is_by_analogy": true}, {"formula": "PtGa", "space_group": "P6_3/mmc", "share_of_atoms": 0.25, "formation_energy_eV_per_atom": -0.708, "structure_is_from": "Alexandria"}], "energy_above_that_mixture_meV_per_atom": 60}, "structure": {"cell": {"a": 4.268, "c": 20.978}, "sites": [["Ru", "3a", 0, 0, 0], ["Rh", "6c", 0, 0, 0.2472], ["Pt", "3b", 0, 0, 0.5], ["Ga", "6c", 0, 0, 0.1216], ["Ga", "6c", 0, 0, 0.3718]], "relaxed_in": "r²SCAN", "before_relaxation": {"source": "a calculated one from the Alexandria database", "space_group": "R-3m", "cell": {"a": 4.319, "c": 21.182}, "sites": [["Ru", "3a", 0, 0, 0], ["Rh", "6c", 0, 0, 0.2472], ["Pt", "3b", 0, 0, 0.5], ["Ga", "6c", 0, 0, 0.1216], ["Ga", "6c", 0, 0, 0.3718]]}}, "notes_on_the_results": {"notes": ["No lower state came from starting with parallel or opposed spins."]}, "run_times": {"relaxation_and_ground_state": ["The learned potential PET-MAD, first guess at the structure, which DFT may not use (8 atoms): 10 s on 4 vCPUs (AMD EPYC).", "r²SCAN single point, 7 runs: from 6 s (8 atoms, 256 k-points, light settings) to 18 s (16 atoms, 128 k-points, spin-polarised, light settings) on 4 vCPUs (AMD EPYC), summing to 67 s.", "r²SCAN single point, 2 runs (16 atoms, 128 k-points, spin-polarised, light settings): 10 to 23 s each on 16 vCPUs.", "r²SCAN relaxation (8 atoms, 392 k-points, 5 steps): 8 s on 4 vCPUs (AMD EPYC).", "r²SCAN single point with band energies (8 atoms, 500 k-points, bands at 213 k-points): 10 s on 16 vCPUs (AMD EPYC).", "r²SCAN single point with density of states (8 atoms, 196 k-points, 1,568-point k-mesh for the density of states): 15 s on 4 vCPUs (AMD EPYC).", "r²SCAN+SOC single point with density of states (8 atoms, 196 k-points, 1,568-point k-mesh for the density of states): 16 s on 16 vCPUs (AMD EPYC).", "Together these used 22 vCPU-minutes."]}}